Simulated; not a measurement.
{"formula": "LaYNi2", "space_group": "Amm2", "property": "electric field gradients and quadrupole couplings", "method": {"name": "r²SCAN", "program": "our DFT code", "known_error": "In our tests on 74 crystals, 83 quadrupole couplings of various elements lay typically 10% from the measured ones, and within 25% four times in five, though small ones can be far off."}, "notes": ["The gradients are for atoms at rest. Vzz is the tensor's principal value of largest size. A coupling is the size of eQVzz/h, for the isotope's tabulated quadrupole moment Q (Stone, IAEA, INDC(NDS)-0833, 2021). A site's number counts its element's sites in the structure's order."], "caution": "Some of these results are doubtful; see the notes after them.", "values": {"sites": {"La": {"Vzz_1e21_V_per_m2": -5.14, "asymmetry": 0.15, "Vzz_axis": "along a", "isotope": "139La", "quadrupole_coupling_size_MHz": 25.6, "highest_NQR_line_MHz": 5.47}, "Y": {"Vzz_1e21_V_per_m2": 2.35, "asymmetry": 0.98}, "Ni1": {"Vzz_1e21_V_per_m2": -4.95, "asymmetry": 0.27, "isotope": "61Ni", "quadrupole_coupling_size_MHz": 19.4, "highest_NQR_line_MHz": 9.8}, "Ni2": {"Vzz_1e21_V_per_m2": 3.86, "asymmetry": 0.08, "isotope": "61Ni", "quadrupole_coupling_size_MHz": 15.1, "highest_NQR_line_MHz": 7.58}}}, "structure": {"cell": {"a": 4.357, "b": 3.765, "c": 10.365}, "sites": [["La", "2a", 0, 0, 0], ["Y", "2b", 0.5, 0, 0.2734], ["Ni", "2a", 0, 0, 0.7124], ["Ni", "2b", 0.5, 0, 0.569]], "relaxed_in": "r²SCAN", "starting_structure": "a calculated one from the Alexandria database"}, "ground_state": {"method": "r²SCAN", "program": "our DFT code", "energy_above_hull_meV_per_atom": 16, "magnetic_order": "none"}, "notes_on_the_results": {"notes": ["The gradient at Ni1 and Ni2 is less sure than the known error says. In our repeats of gradients over 0.3 × 10²¹ V/m² that passed our other checks, our DFT code's and VASP's sizes differed by over a quarter at 17 of 48 sites of Ni and 12 of 44 of Ir, against 4% of all others.", "At Y, Ni1 and Ni2, a coarser mesh of k-points may change the gradient by up to a quarter, or by 0.04 × 10²¹ V/m² where it is small.", "Where the asymmetry is near 1, Vzz's sign and axis say little."]}, "run_times": {"this_property": ["Our DFT code, r²SCAN single point with electric field gradients, 2 runs (4 atoms): 28 s (4,608 k-points) and 56 s (12,160 k-points) on 16 vCPUs (AMD EPYC)."]}}